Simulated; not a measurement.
{"formula": "La5Si2BO13", "space_group": "Pm", "property": "surface energy and band edges", "of": {"face": "(0 0 1)", "terminations": ["O (out of LaO2), with La at 0.08 Å beneath it as cut", "half a plane of La2O2, with B at 0.24 Å beneath it as cut"]}, "method": {"name": "r²SCAN on a slab", "program": "dft"}, "notes": ["The cut shares one plane's atoms unevenly between the two sides, and a face that ends in a whole plane can have very different values.", "The cut breaks 11.6 La–O (2.29 to 2.60 Å), 1.5 B–O (1.50 Å) and 1.5 Si–O (1.62 Å) bonds per nm², for the two new faces together.", "The slab's two sides differ, so its energy and stress are their means, and any pair of numbers is in the order of the terminations.", "The slab is bare and stoichiometric. A learned potential (PET-OMat) chose its cut.", "The remaining notes are on the crystal's structure and ground state.", "The gap in r²SCAN is typically 20 to 30% too narrow, by our tests."], "caution": "Some of these results are doubtful; see the notes after them.", "structure": {"cell": {"a": 9.532, "b": 7.235, "c": 9.552, "beta": 119.79}, "sites": [["La", "1a", 0, 0, 0], ["La", "1a", 0.2045, 0, 0.7482], ["La", "1a", 0.4925, 0, 0.242], ["La", "1b", 0.2357, 0.5, 0.2309], ["La", "1b", 0.4816, 0.5, 0.9836], ["La", "1b", 0.987, 0.5, 0.7752], ["La", "2c", 0.5872, 0.2482, 0.6713], ["La", "2c", 0.9033, 0.2518, 0.3283], ["Si", "1a", 0.2735, 0, 0.4053], ["Si", "1a", 0.6016, 0, 0.9648], ["Si", "1b", 0.2077, 0.5, 0.5978], ["Si", "1b", 0.6444, 0.5, 0.3704], ["B", "1a", 0.8347, 0, 0.6261], ["B", "1b", 0.8706, 0.5, 0.0316], ["O", "1a", 0.0781, 0, 0.3267], ["O", "1a", 0.2437, 0, 0.005], ["O", "1a", 0.3679, 0, 0.6011], ["O", "1a", 0.6533, 0, 0.5385], ["O", "1a", 0.7064, 0, 0.8729], ["O", "1a", 0.7216, 0, 0.1587], ["O", "1a", 0.8981, 0, 0.5121], ["O", "1b", 0.1116, 0.5, 0.4014], ["O", "1b", 0.2424, 0.5, 0.9933], ["O", "1b", 0.4021, 0.5, 0.6736], ["O", "1b", 0.5701, 0.5, 0.4895], ["O", "1b", 0.7567, 0.5, 0.8525], ["O", "1b", 0.7804, 0.5, 0.123], ["O", "1b", 0.8406, 0.5, 0.4707], ["O", "2c", 0.1453, 0.318, 0.651], ["O", "2c", 0.3331, 0.1821, 0.348], ["O", "2c", 0.4879, 0.182, 0.906], ["O", "2c", 0.5901, 0.319, 0.2537], ["O", "2c", 0.8906, 0.1686, 0.7346], ["O", "2c", 0.9766, 0.3308, 0.0794]], "relaxed_in": "r²SCAN", "starting_structure": "a calculated one from the Materials Project", "slab": {"atoms": 126, "thickness_A": 24.9, "surface_cell": {"a": 7.24, "b": 9.53, "gamma": 90.0}}}, "values": {"mean_surface_energy_J_per_m2": null, "ionisation_energy_eV": null, "electron_affinity_eV": null}, "ground_state": {"method": "r²SCAN", "program": "dft", "energy_above_hull_meV_per_atom": 5, "magnetic_order": "none"}, "notes_on_the_results": {"notes": ["As cut, the slab has an electric field inside, from a polar cut or from charge that passes between its sides, and it wasn't relaxed. Another termination of this face needn't have one. Such a field tilts a slab's levels, and makes its energy depend on its thickness. So its figures are unreliable, and none is given as a value."], "on_the_method": {"known_error": "None applies, since it gives no value."}}, "run_times": {"this_property": ["The learned potential PET-OMat, first guess at the structure, which DFT may not use (42 atoms): 21 s on 4 vCPUs (AMD EPYC).", "The learned potential PET-OMat, screening and relaxations of candidate slabs, 5 runs (at most 128 atoms): from 2.0 min (1 face) to 9.7 min (12 faces) on 16 vCPUs, summing to 20 min.", "r²SCAN single point, 28 runs: from 14 s (42 atoms, 3×3×3 k-mesh) to 8.4 min (126 atoms, 30 k-points, cell with vacuum) on 16 vCPUs, summing to 66 min.", "r²SCAN relaxation in a fixed cell, 4 runs (4 k-points, cell with vacuum): from 63 s (84 atoms, 6 steps) to 2.5 min (126 atoms, 8 steps) on 16 vCPUs (AMD EPYC), summing to 6.9 min.", "r²SCAN single point with band energies, 3 runs: from 17 s (42 atoms, 20 k-points, bands at 1 k-point) to 3.8 min (126 atoms, 6 k-points, bands at 14 k-points, cell with vacuum) on 16 vCPUs, summing to 7.1 min.", "r²SCAN single point with band energies (42 atoms, 12 k-points, bands at 1 k-point): 35 s on 4 vCPUs (AMD EPYC).", "HSE06 single point with band energies (42 atoms, 12 k-points, bands at 1 k-point): 16 s on 32 vCPUs (AMD EPYC).", "HSE06 single point, 2 runs (84 atoms, 4 k-points, cell with vacuum): 3.2 to 3.4 min each on 16 vCPUs (AMD EPYC).", "Together these used 29 vCPU-hours.", "These runs were for 7 cuts of its faces together."]}}